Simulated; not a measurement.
{"film": "amorphous In–Zn oxide (In:Zn = 2:1)", "defect": "one H in an oxygen vacancy", "series": "Single H atoms in oxygen vacancies in amorphous In–Zn oxide (In:Zn = 2:1), from site to site", "method": "Plane-wave PAW DFT in our DFT code, at the one k-point (¼, ¼, ¼) and at the film's own fixed lattice. r²SCAN found the structures, with the middle of a smooth cutoff at 330 eV in the searches and then at 540 eV. HSE06, DD-PBE0 and HISS are single points at those structures, at 510 eV. DD-PBE0 has 1/ε∞ = 0.246 of exact exchange, by the film's calculated ε∞, and HISS is a double range-separated hybrid. An even number of electrons was relaxed without spin, and then tested for a lower magnetic state in r²SCAN, but in the hybrids only at saddles with a narrow gap. \"HSE06, relaxed\" is no single point, but has each structure converged again in HSE06. At each charge DFT relaxed starting structures about the site, and for a full shell that stayed there a learned potential proposed more. The lowest form at the site was taken, which needn't be the lowest in the cell. Where hops were searched, it then settled, step by step, into any lower minimum that it reaches with its electrons kept, either over less than 0.2 eV or, if that minimum is no hop away, by a way no higher than its lowest hop. Values are for the settled form unless they say otherwise. Only forms with the H on metal were searched, and a hydroxyl beside trapped electrons may lie lower. Further electrons count as the defect's if a metal within 4.2 Å of the H has a good share of them, so their trap may be a new bond beside it. Some starts at −1 moved metals or an O by 1 to 3 Å to make room for one, and how fast such a form arises is unknown. The learned potential followed up only the first round of those starts, and only where that gave a new or lower form. A formation energy has the Fermi level at the conduction edge, counts O from ½O₂ and H from ½H₂ at rest, and has Kumagai and Oba's correction for a charge's images. A level (q/q′) is the Fermi level at which those charges tie. Levels are counted from the same method's conduction edge in the perfect cell, with its atoms at rest, so a negative one is in the gap and a positive one in the band. That edge is at Γ, from a 2×2×2 mesh. Electrons that spread over more than a quarter of the atoms are the band's, and give no value. Atoms' shares and charges, lengths and harmonic wavenumbers are r²SCAN's. A free energy adds the ideal gas and three modes for each atom that comes or goes, and no other change in the film's vibrations or edges. To see whether the glass itself had relaxed, each full shell's form was undone, with any missing O put back in the best of up to 25 holes. A form one hop away wasn't, and may include such a gain. It's the end of one of the lowest few hops, and others may end lower. In, Ga and Zn count as bonded to O within 2.65, 2.35 and 2.5 Å, and to H within 2.45, 2.2 and 2.25. A bond to O is broken or made if it passes that by 0.15 Å on both sides. Coordinates are in Å from the O, the vacant site, the H or the middle of two H.", "film's_making": "The film is modelled by 8 cubic, periodic and stoichiometric cells of 168 atoms, with no surface and no hydrogen of their own. A learned potential cooled each from a melt, at 30 K/ps from 1,900 to 700 K, at no pressure. Most compositions were cooled more slowly, but those like this one then tend to crystallise. r²SCAN relaxed the cells to zero pressure, though a cube keeps a shear stress of about 1 GPa, and aged them: it put a vacancy (neutral, and +2) or a proton at each O, or a hydride beside each metal atom, relaxed, undid that and relaxed again, and kept any form that was over 0.04 eV lower with no O–O or metal–metal bond. A wider search can still find lower ones. A sputtered or ALD film isn't made so, and its structure may differ.", "known_errors": "At 34 sites r²SCAN's search was repeated with twice the effort and another seed. Of their 60 forms, 49 kept their energy within 0.05 eV. Seven came out lower, by up to 0.4 eV (about 30% of r²SCAN's gap), and four higher, by up to 0.75. Forms in five compositions were relaxed again in cells eight times as large, in r²SCAN at the lower cutoff and with no new search. Some bare vacancies then gave their electrons to the band, and fell by 0.4 to 1.5 eV (30% of r²SCAN's gap or more), so the small cell can hold forms that a film wouldn't. They were all three neutral ones whose filled level lay within 0.3 eV of the conduction edge, three of 13 from there to 0.7, and seven of nine at +1 within 0.6, but none of 13 deeper forms. With electrons kept at the defect, 39 levels moved by 0.05 eV (root mean square; 4% of that gap), and 81 formation energies by 0.06, but 20 others, in which more than five atoms move over 0.5 Å, by 0.18 (15%). At the same structures, 16 r²SCAN levels differed in VASP by 0.04 eV, and 40 formation energies by 0.07 (root mean squares; 3 and 5% of the gap). From each method's conduction edge, 29 levels lay on average 0.57 eV higher in r²SCAN than in the RPA with G₀W₀'s edge, and 0.40 higher in HSE06 (19 and 14% of G₀W₀'s gap). DD-PBE0's and HISS's differed from the RPA's by 2 and 5% of it (root mean squares), though their gaps are 17% wider. Those tests were made before starts that rearrange the film were added at −1. With about twice the starts, that form's energy then stayed within 0.05 eV at 11 of 16 sites, fell at two, by up to 0.7 eV (about half of r²SCAN's gap), and rose at three, by up to 0.5. In cells eight times as large, 20 forms with two electrons trapped beside one H were relaxed again too. Five of the nine whose filled level lay over r²SCAN's conduction edge or within 0.3 eV of it gave them to the band, but none of 11 deeper ones. With their electrons kept, their levels moved by 0.05 eV (root mean square; 3% of r²SCAN's gap). ", "lab_check": "We found no measured thermodynamic level or formation energy of this defect in an amorphous film, so those and their trends with composition are unchecked. In crystalline ZnO, r²SCAN makes H on an O site a shallow donor, as is observed. Five of hydrogen's harmonic wavenumbers in crystalline ZnO and In₂O₃ were 5.3% from measured ones in r²SCAN (root mean square, with the stretches' anharmonicity taken out), which just misses our bar of 5%. This defect's two were 8% low and 5% high. HSE06's gap of amorphous InGaZnO₄ is 21% under measured ones, and DD-PBE0's and HISS's are 8 to 9% over.", "cell": {"atoms": "In48 Zn24 O96", "side_Å": 13.0, "film's_density_g/cm³": 6.48}, "site": "cell 2, site 93 (In4), an O that was chosen at random, apart from its cell's others", "that_O_in_the_perfect_film": {"its_metals_(and_how_many_O_each_has)": "In at 2.13 Å (6 O), In at 2.17 Å (5 O), In at 2.18 Å (5 O), In at 2.24 Å (5 O)", "Bader_charge_e": -1.29, "electron's_potential_energy_over_the_mean_at_O_eV": 0.03, "atoms_within_3.5_Å_xyz": "O 0.00 0.00 0.00; In -1.60 -0.60 1.28; In 1.53 1.05 1.13; In -0.21 1.48 -1.59; In 0.29 -2.09 -0.74; O 0.24 2.61 0.15; O -0.49 -2.39 1.16; O -2.05 0.51 -1.97; O 2.31 -1.81 -0.78; O 1.44 0.68 -2.61; O -0.33 0.05 3.09; O 2.42 -0.79 1.91; O -0.63 -1.78 -2.64; O -2.80 1.14 1.34; O 3.11 1.40 -0.11; O -3.27 -1.16 -0.40"}, "cell's_gap_eV": {"r²SCAN": 0.71, "HSE06": 1.81, "DD-PBE0": 2.46, "HISS": 2.69, "HSE06, relaxed": 1.94}, "calculated_static_permittivity_in_the_correction": 14.2, "charges": [{"charge": "+1", "starting_structures": "28", "hydrogen_is": "H on metal", "hydrogen": [{"nearest_O_Å": 2.445, "its_metals": "In at 1.84 Å (5 O), In at 2.17 Å (4 O)", "Bader_charge_e": -0.46}], "from_the_chosen_site_Å": 0.3, "film's_change": {"furthest_move": "In by 0.88 Å", "move_over_0.5_Å": "1 In and 1 O", "bonds_broken": "1 In–O", "bonds_made": "2 In–O"}, "atoms_within_3.5_Å_xyz": "H 0.00 0.00 0.00; In -1.29 -0.58 1.19; In 0.02 1.41 -1.65; O 0.50 2.39 0.13; O -0.32 -2.43 1.16; O -1.75 0.39 -2.04; In 2.08 1.32 1.19; O -0.05 0.00 3.04; O 1.67 0.51 -2.53; O -2.57 1.12 1.26; In 0.25 -3.01 -0.71; O 2.64 -0.75 1.78; O -3.01 -1.21 -0.49; O -0.36 -2.07 -2.56; O 2.24 -2.46 -0.65", "H's_wavenumbers_cm⁻¹": [1409, 757, 596], "formation_energy_eV": {"r²SCAN": 2.55, "HSE06": 2.54, "DD-PBE0": 2.83, "HISS": 3.2, "HSE06, relaxed": 2.65}, "of_which_the_images'_correction_in_r²SCAN_eV": 0.09, "a_lower_form_one_hop_away": {"hop": "from H on metal to a hydroxyl", "barrier_in_r²SCAN_eV": 1.08, "formation_energy_eV": {"r²SCAN": 2.16, "HSE06": 2.07, "DD-PBE0": 2.38, "HISS": 2.9, "HSE06, relaxed": 2.19}}, "to_add_for_a_free_energy_eV": {"for its O, against 0.2 bar of O₂": {"100 °C": -0.39}, "for its H, against 0.05 bar of H₂": {"100 °C": 0.29}, "note": "Those two gases can't be in equilibrium together. In H₂, water sets a far lower potential for O, which wasn't calculated."}}, {"charge": "0", "starting_structures": "1, of which 1 gave electrons to the conduction band", "no_form": "r²SCAN found none here, and the hybrids weren't tried."}, {"charge": "−1", "starting_structures": "55, of which 54 gave electrons to the conduction band and 1 went to another place or bonding", "no_form": "r²SCAN found none here, and the hybrids weren't tried."}], "level_(+1/−1)_from_the_conduction_edge_eV": "None was found: in r²SCAN no starting structure held further electrons at the defect while that stayed at its site, so there it's a shallow donor.", "formation_energy_of_this_site's_vacancy_with_no_H,_before_any_settling_elsewhere,_by_charge_eV": {"+2": {"r²SCAN": 1.6, "HSE06": 1.65, "DD-PBE0": 2.23, "HISS": 2.57, "HSE06, relaxed": 1.81}}, "energy_of_filling_it_from_H₂,_for_each_H,_with_electrons_at_the_conduction_edge_eV": {"from charge +2 to +1": {"r²SCAN": 0.95, "HSE06": 0.89, "DD-PBE0": 0.6, "HISS": 0.63, "HSE06, relaxed": 0.85}}, "notes": ["HSE06's relaxation of the perfect film moved an atom by 0.8 Å, so its formation energies may include a change of the film's own."], "note_on_the_runs": "A run of rough relaxations has up to four, with the time of all and the steps of the longest.", "run_times": ["rough r²SCAN relaxations of a search, in our DFT code, 25 runs (168 atoms): 47 to 1,196 s each on 4 vCPUs (AMD EPYC, Intel Xeon).", "relaxations with a learned potential, and not DFT (168 atoms): 6 s on one shared H100.", "r²SCAN relaxation and single point, in our DFT code, 2 runs (168 atoms): 152 to 164 s each on 8 vCPUs (AMD EPYC).", "single points in HSE06, DD-PBE0, HISS, with the search for lower states, in our DFT code, 2 runs (168 atoms): 37 to 50 s each on one H200.", "HSE06 relaxation and single point, in our DFT code, 2 runs (168 atoms): 24 to 26 s each on one H200.", "r²SCAN force constants by finite differences, in our DFT code, 2 runs (168 atoms): 160 to 162 s each on 8 vCPUs (AMD EPYC).", "rough r²SCAN relaxations of a search, in our DFT code (168 atoms): 86 s on 8 vCPUs (AMD EPYC).", "the molecule O₂ in each method, in our DFT code (2 atoms): 246 s on 8 vCPUs (AMD EPYC).", "the molecule H₂ in each method, in our DFT code (2 atoms): 141 s on 8 vCPUs (AMD EPYC).", "single points in r²SCAN, HSE06, DD-PBE0, HISS, with the search for lower states, in our DFT code (168 atoms): 145 s on one H200.", "single points in HSE06, with the search for lower states, in our DFT code (168 atoms): 40 s on one H200."]}